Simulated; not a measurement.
{"formula": "Co5B16", "space_group": "Pmma", "property": "pair of antisites", "of": {"defect": "B and Co on each other's sites", "charge": 0}, "method": {"name": "r²SCAN supercell, relaxed in a fixed cell", "program": "dft", "known_error": "It wasn't checked against measurement; in seven tests a larger cell changed it by up to 0.34 eV, and may change it by more where the two atoms aren't neighbours or leave their sites."}, "notes": ["Those differ slightly, which adds to the error of any difference between the runs, and can by itself fail a check.", "Two nearby atoms of unlike elements, from among B and Co, were exchanged in a supercell of 252 atoms that repeats every 10.3 Å, and all atoms were relaxed in the fixed cell.", "An element's sites are numbered in the order in which the structure lists them.", "The remaining notes are on the crystal's structure and ground state.", "r²SCAN puts the magnetic metals Cr, Fe and Co too low in energy beside many of their compounds, so one that has been made can seem unstable, most of all where that element is among its competing phases."], "structure": {"cell": {"a": 18.946, "b": 2.92, "c": 5.426}, "sites": [["Co", "2a", 0, 0, 0], ["Co", "4i", 0.1539, 0, 0.4285], ["Co", "4j", 0.1834, 0.5, 0.0488], ["B", "2e", 0.25, 0, 0.2142], ["B", "2f", 0.25, 0.5, 0.3905], ["B", "4i", 0.0686, 0, 0.6945], ["B", "4i", 0.105, 0, 0.0168], ["B", "4i", 0.1619, 0, 0.7889], ["B", "4j", 0.009, 0.5, 0.7073], ["B", "4j", 0.0713, 0.5, 0.4933], ["B", "4j", 0.077, 0.5, 0.1778], ["B", "4j", 0.2026, 0.5, 0.668]], "relaxed_in": "r²SCAN", "starting_structure": "a calculated one from the Materials Project"}, "values": {"energy_to_exchange_two_nearby_atoms_eV": 3.02}, "ground_state": {"method": "r²SCAN", "program": "dft", "energy_above_hull_meV_per_atom": 30, "magnetic_order": "none"}, "notes_on_the_results": {"notes": ["The cheapest pair is B7–Co2 (2.17 Å), whose exchange takes 3.02 eV.", "The mean distance to the atoms that were nearest to each site goes from 1.75 to 2.02 Å with Co on B7's site (4 B, which end at 1.94 to 2.18 Å) and from 2.14 to 2.13 Å with B on Co2's site (6 B and 1 Co, which end at 1.72 to 2.81 Å). The distances that shorten by 0.4 Å or more, to under 3.6 Å, are 1 B–Co from 2.66 to 2.14 Å, 1 B–Co from 2.77 to 2.14 Å, 2 B–B from 2.16 to 1.74 Å, 1 B–Co from 2.92 to 2.15 Å, 1 Co–Co from 3.21 to 2.65 Å, 1 B–Co from 3.43 to 2.90 Å and 7 more, which may include new bonds. Besides, 1 B and 1 Co move by 0.6 to 0.8 Å.", "A learned potential (PET-OMat) gave DFT its first guesses. It also pushed the atoms around this pair to look for other minima, and the lowest that it reached in that way led DFT to the form that counts. Also relaxed: B7–Co2 (2.17 Å) from its first guess, 0.14 eV higher; B6–Co1 (2.16 Å), 0.48 eV higher; B2–Co3 (2.24 Å), 0.54 eV higher; B9–Co2 (2.16 Å), 0.57 eV higher; B8–Co3 (2.13 Å), 0.58 eV higher; B4–Co1 (1.99 Å) from a pushed guess, 0.68 eV higher; B5–Co3 (2.07 Å), 0.70 eV higher; B1–Co3 (2.13 Å), 0.74 eV higher; B4–Co3 (2.09 Å), 0.74 eV higher; B4–Co1 (1.99 Å) from its first guess, 0.93 eV higher; B2–Co2 (2.34 Å), 0.94 eV higher; B9–Co3 (2.10 Å), 1.08 eV higher; and 13 more. Part of that comparison is only on the relaxation's coarser k-points. Further pairs were relaxed only with that potential, which puts B6–Co3 (3.79 Å), B5–Co2 (1.96 Å), B8–Co2 (2.47 Å) and 9 more higher, though it can misrank them, but can't rule out B3–Co1 (2.11 Å) and B7–Co3 (3.69 Å)."]}, "run_times": {"this_property": ["Choice of a supercell, 2 runs: 1 s each on 16 vCPUs.", "The learned potential PET-OMat, relaxations of a supercell with an antisite pair, 2 runs (252 atoms): 2.9 min (3 defect positions) and 7.1 min (32 defect positions) on 16 vCPUs.", "r²SCAN relaxation in a fixed cell, 33 runs (252 atoms, 16 k-points): from 5.0 min (6 steps) to 19 min (spin-polarised, 8 steps) on 16 vCPUs (AMD EPYC), summing to 4.9 h.", "r²SCAN single point, 48 runs: from 11 s (42 atoms, 96 k-points) to 20 min (252 atoms, 16 k-points, spin-polarised) on 16 vCPUs (AMD EPYC), summing to 9.1 h.", "r²SCAN single point, 4 runs (252 atoms, 108 k-points): from 13 min to 37 min (spin-polarised) on 32 vCPUs, summing to 96 min.", "r²SCAN single point, 2 runs (252 atoms, 16 k-points, spin-polarised): 4.8 to 6.8 h each on 16 vCPUs (AMD EPYC).", "Together these used 463 vCPU-hours.", "Its runs, timed or not, include those on the perfect crystal."]}}